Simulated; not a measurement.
{"formula": "Cs", "space_group": "Fm-3m", "property": "surface energy and work function", "of": {"face": "(1 1 0)", "termination": "Cs, with Cs at 2.80 Å beneath it as cut"}, "method": {"name": "r²SCAN on a slab", "program": "dft", "known_error": "In our r²SCAN tests, work functions were 0.2 eV too low on average and up to 0.7 (37 faces of 16 crystals), and five elements' mean surface energies within 21% of measurement; compounds' are untested."}, "notes": ["The surface stress is rough: in our test on one face of a metal, it went from 0.8 to 1.9 N/m with the mesh and the thickness.", "The cut breaks 13.5 Cs–Cs (5.60 Å) bonds per nm², for the two new faces together.", "The slab is bare and stoichiometric. A learned potential (PET-OMat) chose its cut and starting positions, from which r²SCAN relaxed it. A reconstruction may have been missed, and no other thickness was tried."], "caution": "Some of these results are doubtful; see the notes after them.", "values": {"surface_energy_J_per_m2": 0.081, "work_function_eV": 1.91, "tensile_surface_stress_averaged_over_directions_N_per_m": 0.0, "outer_atoms_move_out_from_slab_middle_A": {"Cs": -0.07}}, "measured": ["Measured on Cs (bcc, Im-3m): work function 2.18 eV (single crystal, (110) face)."], "structure": {"cell": {"a": 7.926}, "sites": [["Cs", "4a", 0, 0, 0]], "relaxed_in": "r²SCAN", "starting_structure": "a calculated one from the Materials Project", "slab": {"atoms": 6, "thickness_A": 16.8, "surface_cell": {"a": 5.6, "b": 7.93, "gamma": 90.0}}}, "ground_state": {"method": "r²SCAN", "program": "dft", "energy_above_hull_meV_per_atom": 0, "magnetic_order": "none"}, "notes_on_the_results": {"notes": ["Those differ slightly, which adds to the error of any difference between the runs, and can by itself fail a check.", "The surface energy is so low that long-range dispersion forces, which r²SCAN lacks, may add much to it.", "The atoms of so soft a crystal can stay where the learned potential left them, with forces under the limit, so the outer atoms' moves are unsure.", "Another cut of this face gives 0.08 J/m²."]}, "run_times": {"this_property": ["The learned potential PET-OMat, first guess at the structure, which DFT may not use (1 atom): 8 s on 4 vCPUs (AMD EPYC).", "The learned potential PET-OMat, screening and relaxations of candidate slabs, 3 runs (at most 112 atoms): from 12 s (1 face) to 30 s (7 faces) on 16 vCPUs (AMD EPYC), summing to 60 s.", "r²SCAN relaxation in a fixed cell, 2 runs (49 k-points, cell with vacuum): 9 s (3 atoms, 2 steps) and 17 s (4 atoms, 4 steps) on 4 vCPUs (AMD EPYC).", "r²SCAN relaxation in a fixed cell, 4 runs (cell with vacuum): from 14 s (6 atoms, 35 k-points, 5 steps) to 32 s (12 atoms, 21 k-points, 5 steps) on 16 vCPUs (AMD EPYC), summing to 96 s.", "r²SCAN single point (3 atoms, 100 k-points, cell with vacuum): 6 s on 4 vCPUs (AMD EPYC).", "r²SCAN single point, 9 runs: from 14 s (1 atom, 1,500 k-points) to 39 s (8 atoms, 50 k-points, cell with vacuum) on 4 vCPUs (AMD EPYC), summing to 4.0 min.", "r²SCAN single point, 2 runs (cell with vacuum): 12 s (6 atoms, 60 k-points) and 27 s (12 atoms, 40 k-points) on 16 vCPUs (AMD EPYC).", "Together these used 71 vCPU-minutes.", "These runs were for 6 cuts of its faces together."]}}